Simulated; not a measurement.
{"formula": "Nb2Rh9Cu", "space_group": "P4/mmm", "property": "plasma frequency and Fermi velocity", "method": {"name": "r²SCAN", "program": "The DFT code and BoltzTraP2 26.3.1", "known_error": "In our tests on 28 metals, its plasma frequencies missed the measured ones by 13% in the median and were mostly too high, most of all in the magnets Fe and FeSn, at 1.7 and 2.6 times the measured."}, "notes": ["BoltzTraP2 interpolated the bands from 1944 irreducible k-points. The sums over the Fermi surface are at 300 K, without spin–orbit coupling. The plasma frequency is Drude's, unscreened. All electrons are taken to have one mean free path λ, which isn't calculated. Correlations that make electrons heavier are left out."], "structure": {"cell": {"a": 3.842, "c": 11.465}, "sites": [["Nb", "2g", 0, 0, 0.3271], ["Rh", "1c", 0.5, 0.5, 0], ["Rh", "2e", 0, 0.5, 0.5], ["Rh", "2h", 0.5, 0.5, 0.3326], ["Rh", "4i", 0, 0.5, 0.164], ["Cu", "1a", 0, 0, 0]], "relaxed_in": "r²SCAN", "starting_structure": "a calculated one from the Alexandria database"}, "values": {"plasma_frequency_eV": 4.83, "rms_fermi_velocity_1e5_m_per_s": 3.8, "resistivity_times_mean_free_path_1e-16_ohm_m2": 9.15, "lowest_plasma_frequency_eV": 3.9, "highest_plasma_frequency_eV": 5.24, "resistivity_times_mean_free_path_along_best_axis_1e-16_ohm_m2": 7.86, "resistivity_times_mean_free_path_along_worst_axis_1e-16_ohm_m2": 13.6}, "ground_state": {"method": "r²SCAN", "program": "dft", "energy_above_hull_meV_per_atom": 25, "magnetic_order": "none"}, "notes_on_the_results": {"notes": ["The plasma frequency is 5.24 eV in the ab plane and 3.90 along c, with a root mean square of 4.83. On their own k-mesh, these sums have 0.87 states per eV and atom at the Fermi level.", "The resistivity times λ is 7.86 × 10⁻¹⁶ Ω m² in the ab plane and 13.6 along c, with a harmonic mean of 9.15."]}, "run_times": {"this_property": ["r²SCAN single point with band energies (12 atoms, 256 k-points, bands at 56 k-points): 19 s on 4 vCPUs (Intel Xeon).", "r²SCAN single point with band energies, 10 runs (12 atoms, 256 k-points): from 13 s (bands at 126 k-points) to 34 s (bands at 648 k-points) on 16 vCPUs (Intel Xeon), summing to 3.6 min.", "BoltzTraP2, band interpolation and Boltzmann transport, 5 runs (12 atoms): from 6 s (15 bands, 56 irreducible k-points) to 29 s (16 bands, 1,944 irreducible k-points) on 4 vCPUs (Intel Xeon), summing to 64 s.", "Together these used 63 vCPU-minutes."]}}